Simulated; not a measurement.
{"formula": "Cs3Ac2NpS6", "space_group": "C2/m", "property": "core-level shift in X-ray photoemission", "of": {"line": "Cs 3d", "reference": "caesium, in space group 229"}, "method": {"name": "r²SCAN without spin–orbit coupling, with a core electron taken out of one atom in a supercell of 48 atoms, and the valence electrons relaxed (ΔSCF). Our own script subtracts the reference crystal's result", "program": "VASP 6.6.1", "known_error": "Our only tests on magnets were ten lines of Fe, Co, Ni, NiO, Co₃Sn₂S₂, CuBi₂O₄ and VN (to which r²SCAN gives moments), of which divalent Cu's lay 1.5 eV below the measured one, and the others from 0.7 below to 0.4 above, while in ionic oxides without moments most lines were about 1 eV too high."}, "notes": ["Counted from the valence band's top, as the known error's measurements of such crystals are too, a shift tells as much of that top as of the atom's charge. Counted from the Fermi level, as most spectra are, the line would lie higher by up to that top's real distance from the conduction band. The top is r²SCAN's, whose error differs between kinds of state, so a small shift between two crystals with unlike tops may be the functional's.", "The f states of Np are treated as ordinary bands, without spin–orbit coupling or a correction for their correlation. If they lie at the valence band's top, the energy, which is counted from there, is less sure than usual.", "A positive shift is a higher binding energy than the reference's. The initial-state part is from the level's depth in the ground state, and the screening part is positive where the hole is screened less well than in the reference. Satellites, vibrations and surfaces are left out.", "The level's depth is from the crystal's own cell, and the screening part from two runs of the supercell with the same settings, with the hole and without. There the hole's atom is a species of its own, and the others may have softer PAW files.", "The reference was calculated at its measured structure.", "The remaining notes are on the crystal's structure and ground state.", "A partly filled 5f shell has several states in r²SCAN, and a calculation can end in one that is up to 0.1 eV per atom above the lowest, with another gap and another ranking of the magnetic orders.", "The ground state's moments on neptunium are the spins alone, without the orbital moments that spin–orbit coupling brings. The real moments on neptunium, and their order, may be quite different, or they may vanish.", "r²SCAN puts the filled 5f levels of neptunium too high and the empty ones too low, so the real gap may be much wider than r²SCAN's.", "With spin–orbit coupling a gap in r²SCAN+rVV10 is usually too narrow, so it needn't be nearer the real one than the gap without.", "r²SCAN+rVV10 can choose the wrong magnetic order, or give one to a crystal that really has none."], "caution": "Some of these results are doubtful; see the notes after them.", "structure": {"cell": {"a": 7.564, "b": 13.099, "c": 8.432, "beta": 107.4}, "sites": [["Cs", "2a", 0, 0, 0], ["Cs", "4g", 0, 0.3317, 0], ["Ac", "4h", 0, 0.1665, 0.5], ["Np", "2d", 0, 0.5, 0.5], ["S", "4i", 0.2442, 0, 0.692], ["S", "8j", 0.2236, 0.34, 0.691]], "relaxed_in": "r²SCAN+rVV10", "starting_structure": "a calculated one from the Alexandria database"}, "values": {"binding_energy_shift_eV": null, "range_over_the_sites_eV": 0.01, "counted_from": "the valence band's top", "reference_counted_from": "the Fermi level"}, "ground_state": {"method": "r²SCAN+rVV10", "program": "our DFT code", "energy_above_hull_meV_per_atom": 7, "magnetic_order": "antiferromagnetic"}, "notes_on_the_results": {"notes": ["The hole leaves the supercell charged, and the permittivity with which that is corrected for couldn't be calculated. So the energies and their parts from the screening are too low, by up to about 1.5 eV in a supercell of the usual size, and aren't counted as this crystal's values. The range over the sites needs no such correction.", "These are the figures that aren't counted. Cs1: 725.07 eV, which is 1.53 lower than in caesium: −2.10 from the level's depth in the ground state, and +0.57 from the screening of the hole. Cs2: 725.06 eV, which is 1.54 lower than in caesium: −2.10 from the level's depth in the ground state, and +0.56 from the screening of the hole. Their mean over the atoms is 725.07 eV, which is 1.53 lower than in caesium: −2.10 from the level's depth in the ground state, and +0.57 from the screening of the hole.", "The spins were started in the crystal's antiferromagnetic order. The reference, caesium, is calculated with no moments allowed, so any shift includes what the moments themselves do.", "The remaining notes are on the crystal's structure and ground state.", "The spins lie 7.6 Å or more apart and hardly couple, so they would be paramagnetic at all but the lowest temperatures."]}, "run_times": {"this_property": ["Our DFT code, PBEsol+U DFPT permittivity and Born charges with their ground state, with its SCF unconverged (24 atoms, 32 k-points, spin-polarised): 2.2 min on 32 vCPUs (Intel Xeon).", "Our DFT code, PBEsol+U DFPT permittivity and Born charges with their ground state, with its SCF unconverged (24 atoms, 32 k-points, spin-polarised): 6.5 min on 16 vCPUs (Intel Xeon).", "Its runs, timed or not, include those on its reference."]}}